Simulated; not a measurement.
{"formula": "Zn2Ga5Al2", "space_group": "P-1", "property": "electric field gradients and quadrupole couplings", "method": {"name": "r²SCAN", "program": "dft", "known_error": "In our tests on 74 crystals, 83 quadrupole couplings of various elements lay typically 10% from the measured ones, and within 25% four times in five, though small ones can be far off."}, "notes": ["The gradients are for atoms at rest. Vzz is the tensor's principal value of largest size. A coupling is the size of eQVzz/h, for the isotope's tabulated quadrupole moment Q (Stone, IAEA, INDC(NDS)-0833, 2021). A site's number counts its element's sites in the structure's order."], "caution": "Some of these results are doubtful; see the notes after them.", "structure": {"cell": {"a": 4.812, "b": 5.576, "c": 6.192, "alpha": 94.62, "beta": 95.09, "gamma": 107.23}, "sites": [["Zn", "2i", 0.1563, 0.3997, 0.3606], ["Ga", "1a", 0, 0, 0], ["Ga", "2i", 0.3939, 0.7575, 0.8232], ["Ga", "2i", 0.3913, 0.2763, 0.7618], ["Al", "2i", 0.2047, 0.9088, 0.3974]], "relaxed_in": "r²SCAN", "starting_structure": "a calculated one from the Alexandria database"}, "values": {"sites": {"Zn": {"Vzz_1e21_V_per_m2": 2.95, "asymmetry": 0.85, "isotope": "67Zn", "quadrupole_coupling_size_MHz": 8.69, "highest_NQR_line_MHz": 2.36}, "Ga1": {"Vzz_1e21_V_per_m2": -5.47, "asymmetry": 0.44, "isotope": "69Ga", "quadrupole_coupling_size_MHz": 22.6, "highest_NQR_line_MHz": 11.7}, "Ga2": {"Vzz_1e21_V_per_m2": 2.23, "asymmetry": 0.71, "isotope": "69Ga", "quadrupole_coupling_size_MHz": 9.22, "highest_NQR_line_MHz": 4.98}, "Ga3": {"Vzz_1e21_V_per_m2": -2.6, "asymmetry": 0.31, "isotope": "69Ga", "quadrupole_coupling_size_MHz": 10.7, "highest_NQR_line_MHz": 5.46}, "Al": {"Vzz_1e21_V_per_m2": 0.65, "asymmetry": 0.82, "Vzz_axis": "at 84° to its shortest bond (to Ga)", "isotope": "27Al", "quadrupole_coupling_size_MHz": 2.29, "highest_NQR_line_MHz": 0.625}}}, "ground_state": {"method": "r²SCAN", "program": "dft", "energy_above_hull_meV_per_atom": 101, "magnetic_order": "none"}, "notes_on_the_results": {"notes": ["By Löwdin's projections, Al's p orbital along the axis of Vzz holds 0.64 electrons, and the two across it 0.78 each on average. These counts move charge from anions to cations, so they compare only between sites with like neighbours, and to about 0.03 electron. In our tests an imbalance of under 0.2 electron followed the gradient poorly.", "At Zn, Ga1, Ga2 and Ga3, a coarser mesh of k-points may change the gradient by up to a quarter, or by 0.04 × 10²¹ V/m² where it is small.", "Where the asymmetry is near 1, Vzz's sign and axis say little."]}, "run_times": {"this_property": ["r²SCAN single point with electric field gradients, 2 runs (9 atoms): 16 s (1,352 k-points) and 40 s (2,652 k-points) on 16 vCPUs (AMD EPYC).", "r²SCAN single point (9 atoms, 576 k-points): 14 s on 16 vCPUs (AMD EPYC).", "Together these used 19 vCPU-minutes."]}}